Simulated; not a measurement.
{"formula": "Ta", "space_group": "Im-3m", "property": "the elastic constants, and the bulk, shear and Young's moduli", "method": {"name": "small strains, starting from the crystal as relaxed in PBEsol", "program": "our DFT code", "run_in": "PBEsol", "as_run": ["Our DFT code strained the relaxed crystal, in PBEsol."], "in_general": "The cell is strained slightly along each independent direction, its atoms are relaxed, and the elastic constants are read from the stresses, in the ground state's own method and magnetic order. The moduli are Hill's means for a dense polycrystal at 0 K. They say how a perfect crystal gives at first, and nothing of when it yields or breaks. Our DFT code, VASP or ABINIT gives the forces and stresses, and our own scripts fit the constants to them. Outside our DFT code they also relax the atoms, and they correct VASP's stress for its cutoff."}, "notes": ["Our DFT code strained the relaxed crystal, in PBEsol."], "values": {"bulk_modulus_in_GPa": 208, "shear_modulus_in_GPa": 69, "Young's_modulus_in_GPa": 186}, "structure": {"cell": {"a": 3.282}, "sites": [["Ta", "2a", 0, 0, 0]], "relaxed_in": "PBEsol", "starting_structure": "a measured one from the Crystallography Open Database"}, "notes_on_the_results": {"notes": ["Elastic constants in GPa (atoms relaxed under strains of about 2%): C₁₁ = 286, C₁₂ = 170, C₄₄ = 77.1.", "A polycrystal, by Hill's mean: bulk modulus 208 GPa, shear modulus 68.9 GPa, Young's modulus 186 GPa, Poisson's ratio 0.35."]}, "run_times": {"this_calculation": ["Our DFT code, PBEsol relaxation in a fixed cell for the elastic constants, 2 runs (1 atom, 29×29×29 k-mesh, 1 step): 6 s each on 4 vCPUs (AMD EPYC)."]}}